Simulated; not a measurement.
{"formula": "Y2WO6", "space_group": "P2/c", "property": "a calculation that gave no result", "of": {"calculation": "a search for hops corrected by DFT", "settings": {"ion": "Y", "by": "interstitial", "directions": 1}}, "method": {"name": "a search for hops corrected by DFT, for the crystal as relaxed in r²SCAN", "program": "UPET 0.3.1, and the DFT code"}, "notes": ["The remaining notes are on the crystal's structure and ground state.", "In a wide-gap oxide of Ti, V, Nb, Ta, Mo or W, the gap in r²SCAN is typically 0 to 15% below the measured edge of absorption, by our tests."], "structure": {"cell": {"a": 7.621, "b": 5.339, "c": 11.363, "beta": 104.45}, "sites": [["Y", "2e", 0, 0.182, 0.25], ["Y", "2f", 0.5, 0.2374, 0.25], ["Y", "4g", 0.2985, 0.3113, 0.9222], ["W", "4g", 0.221, 0.2469, 0.613], ["O", "4g", 0.0094, 0.1418, 0.8883], ["O", "4g", 0.1346, 0.3482, 0.4525], ["O", "4g", 0.2103, 0.4872, 0.2281], ["O", "4g", 0.2849, 0.037, 0.7712], ["O", "4g", 0.3516, 0.0208, 0.0702], ["O", "4g", 0.437, 0.4627, 0.6036]], "relaxed_in": "r²SCAN", "starting_structure": "a calculated one from the Materials Project"}, "ground_state": {"method": "r²SCAN", "program": "dft", "energy_above_hull_meV_per_atom": 0, "magnetic_order": "none"}, "notes_on_the_results": {"notes": ["No barrier is given for interstitial Y, since one candidate hop's saddle wasn't reached or wasn't sought, and the learned potential's rough energy halfway along it, 1.04 eV in this supercell, leaves open that this hop gives a lower path, once 0.26 eV is allowed for that energy's error. The search ran in the learned potential PET-MAD, in a supercell of 72 atoms that repeats every 9.3 Å, with the crystal's lattice held. The interstitial is made by adding Y³⁺, against a uniform background charge. A real interstitial may take a lower charge than that. As the potential relaxes it in this supercell, without DFT, the interstitial can rest in several forms. Form A is at (0.12, 0.23, 0.07), with 6 O at 2.15 to 2.39 Å, 2 more O at 2.54 to 2.80 Å, 3 W at 2.85 to 3.09 Å and 3 Y at 2.89 to 3.23 Å. Form B, which is 0.77 eV higher, is at (0.62, 0.20, 0.07), with 6 O at 2.13 to 2.31 Å, 1 more O at 2.66 Å, 1 W at 2.90 Å and 5 Y at 2.80 to 3.25 Å. Energies are counted from the interstitial's lowest form, and the potential's values, in the same supercell, are in brackets. Those values, all of the potential's other figures below and the lengths of the hops come from structures that the potential relaxed and DFT didn't. The interstitial's hops calculated in r²SCAN are one from form A to form A, in which 2 atoms move together, by 2.42 and 2.42 Å, with its saddle at 0.86 eV (1.00); one from form A to form A, of 3.26 Å, at 1.90 eV (1.46). The potential's own energies, on structures that it relaxed and DFT didn't, give 1.46 eV in this supercell. Taken as they stand, DFT's give a path along c at 1.90 eV. That figure is at best an upper limit, and doesn't count as a value. The potential's own figures are also in doubt, since the interstitial's forms shift against each other by 0.20 eV between supercells of 72 and 288 atoms. Within one search, any second potential only recalculates the energies, with no atom moved, and its figures aren't given here."]}, "run_times": {"this_calculation": ["The learned potential PET-MAD, relaxations and nudged elastic bands for an interstitial's hops, then single points of the smaller cell in PET-OMat (73 atoms, at least 15 paths, minima and saddles relaxed again with 289 atoms): 5.1 h on 16 vCPUs (AMD EPYC).", "The learned potential PET-MAD, finite-difference Hessian to precondition DFT's steps, 3 runs (73 atoms): 53 to 59 s each on 4 vCPUs (Intel Xeon), summing to 2.9 min.", "r²SCAN single point, 13 runs (73 atoms, 1 k-point, charged cell): 16 to 25 s each on 4 vCPUs (AMD EPYC), summing to 4.1 min.", "Together these used 82 vCPU-hours."]}}